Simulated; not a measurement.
{"formula": "Tl2SrNpS4", "space_group": "P2/m", "property": "magnetic ground state among collinear orders", "method": {"name": "r²SCAN+rVV10", "program": "dft", "known_error": "On compounds of Ce, Yb and the actinides in our tests, it told rightly whether a magnet has a net moment or is an antiferromagnet in 29 of 41, and gave moments to 30 of 43 that have no magnetic order."}, "notes": ["The moments are spins alone, and a site's is that within a sphere whose radius is about 0.4 of its atom's shortest bond.", "A label such as S1 counts that element's sites, in the structure's order.", "The values with spin–orbit coupling rest on a further run, with no atom moved and the spins started along c. All the others leave it out. A small change in an actinide's spin doesn't show that the coupling matters little.", "A partly filled 5f shell has several states in r²SCAN, and a calculation can end in one that is up to 0.1 eV per atom above the lowest, with another gap and another ranking of the magnetic orders.", "The moments on neptunium are the spins alone, without the orbital moment, which opposes the spin and is usually as large or larger. The real moments on neptunium, and their order, may be quite different, or they may vanish.", "r²SCAN puts the filled 5f levels of neptunium too high and the empty ones too low, so the real gap may be much wider than r²SCAN's."], "caution": "Some of these results are doubtful; see the notes after them.", "values": {"magnetic_order": "antiferromagnetic", "kind_of_order_is_decided_in_this_method": true, "net_moment_μB_per_formula_unit": 0.0, "site_moments_μB": {"Np": [2.95, -2.95], "S1": [0.05, -0.05], "S2": [0.05, -0.05]}, "with_spin_orbit": {"sizes_of_spin_moments_μB": {"Np": 2.79}}, "without_it_on_the_same_k_points": {"sizes_of_spin_moments_μB": {"Np": 2.96}}, "list_of_orders": [{"order": "the ground state's order (spins opposed in none of the Np–Np pairs at 4.14 Å, none at 7.21 Å and all at 7.75 Å)", "energy_meV_per_magnetic_atom": -2.1}, {"order": "spins opposed in none of the Np–Np pairs at 4.14 Å, all at 7.21 Å and none at 7.75 Å", "energy_meV_per_magnetic_atom": -1.1}, {"order": "spins opposed in none of the Np–Np pairs at 4.14 Å, all at 7.21 Å and all at 7.75 Å", "energy_meV_per_magnetic_atom": -0.3}, {"order": "parallel spins", "energy_meV_per_magnetic_atom": 0}, {"order": "spins opposed in all of the Np–Np pairs at 4.14 Å, all at 7.21 Å and none at 7.75 Å", "energy_meV_per_magnetic_atom": 1.3}]}, "structure": {"cell": {"a": 7.21, "b": 4.143, "c": 7.751, "beta": 107.84}, "sites": [["Tl", "1a", 0, 0, 0], ["Tl", "1e", 0.5, 0.5, 0], ["Sr", "1f", 0, 0.5, 0.5], ["Np", "1g", 0.5, 0, 0.5], ["S", "2m", 0.2654, 0, 0.7061], ["S", "2n", 0.2863, 0.5, 0.2972]], "relaxed_in": "r²SCAN+rVV10", "starting_structure": "a calculated one from the Alexandria database"}, "ground_state": {"method": "r²SCAN+rVV10", "program": "dft", "energy_above_hull_meV_per_atom": 34}, "notes_on_the_results": {"notes": ["By their coarse meshes of k-points, the list's energies can be several meV off.", "Spins are parallel out to 7.21 Å, and opposed in all of the Np–Np pairs at 7.75 Å and in none at 8.29 Å. The spins form alternating (001) layers, 7.4 Å apart.", "This is the lowest state found from nine collinear starts. The list's distances and energies, per Np, are from rougher runs with fewer k-points, on the structure relaxed from parallel spins. With the full k-points, and relaxed only where that promised a gain, this state lies 2.1 meV per Np below parallel spins. Relaxing this order promised next to no gain, so its structure is the one to which the parallel start relaxed. The list leaves out further states, from +2.0 up."]}}